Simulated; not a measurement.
{"formula": "Th7Ir3", "space_group": "P6_3mc", "property": "Mössbauer parameters", "of": {"nucleus": "193Ir"}, "method": {"name": "r²SCAN", "program": "dft", "known_error": "These runs use's own PAW data, which differ from the ground state's."}, "notes": ["Spin–orbit coupling is left out, which can move the gradients at and beside Th and Ir. In our tests it moved some heavy elements' by next to nothing, and Bi's in Bi₂Se₃ by over half."], "structure": {"cell": {"a": 10.056, "c": 6.332}, "sites": [["Th", "2b", "1/3", "2/3", 0], ["Th", "6c", 0.1279, 0.8721, 0.1917], ["Th", "6c", 0.4577, 0.5423, 0.4896], ["Ir", "6c", 0.1872, 0.8128, 0.7468]], "relaxed_in": "r²SCAN", "starting_structure": "a calculated one from the Materials Project"}, "values": {"sites": {"Ir": {"isomer_shift_mm_per_s": 2.79, "quadrupole_splitting_mm_per_s": 3.89, "Vzz_1e21_V_per_m2": 24.1, "asymmetry": 0.55, "Vzz_axis": "at 49° to its shortest bond (to Th)"}}}, "ground_state": {"method": "r²SCAN", "program": "dft", "energy_above_hull_meV_per_atom": 0, "magnetic_order": "none"}, "notes_on_the_results": {"notes": ["The parameters are for atoms at rest. Velocities are for the γ ray of 73 keV. The splitting has the sign of eQVzz, for the ground level's tabulated quadrupole moment Q of +751 mb (Stone, IAEA, INDC(NDS)-0833, 2021).", "By Löwdin's projections in the DFT code, Ir's d orbitals hold 7.93 electrons, and dxy + dx²−y² − (dxz + dyz)/2 − dz² is +0.02, with z along the axis of Vzz. These counts move charge from anions to cations, so they compare only between sites with like neighbours, and to about 0.03 electron. A positive imbalance makes Vzz more positive, but uneven p orbitals, which aren't counted, often outweigh it.", "The isomer shift is against Ir metal, from the density at the nucleus by a straight line that is fitted to the measured shifts of 7 sites. So few sites make the known error itself unsure, and five of them are complex ions, which we calculated in salts of our own choice."]}, "run_times": {"this_property": ["r²SCAN single point with electric field gradients (20 atoms, 490 k-points): 4.2 min on 16 vCPUs (Intel Xeon).", "r²SCAN single point with electric field gradients on a coarser k-mesh as a check (20 atoms, 200 k-points): 3.8 min on 4 vCPUs (Intel Xeon).", "r²SCAN single point (20 atoms, 200 k-points): 41 s on 16 vCPUs (AMD EPYC).", "Together these used 93 vCPU-minutes."]}}